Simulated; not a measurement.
{"formula": "Ca3Ag2In9", "space_group": "Immm", "property": "orbital make-up of the electronic states", "method": {"name": "r²SCAN, with Löwdin's projections of the states", "program": "our DFT code", "known_error": "In our tests on 61 crystals, our DFT code and VASP agreed within 0.05 eV on a centre and 1 point on a share nine times in ten, but another choice of orbitals often changes a share by 10 to 60% of itself, and typically moves a centre by 0.1 eV, or by 0.3 for an early metal's d and 0.7 for a metal's p."}, "notes": ["Our DFT code projects the states on free atoms' orbitals, made orthogonal by Löwdin's method, and our own script averages over energy, so counts and shares are approximate.", "A shell's centre is the mean energy of the middle 80% of its filled states, over all its element's atoms, and its marks are the means around their 10% and 90% points. Its count includes its share of the bonds, so a formally empty shell has one too.", "Energies are from the Fermi level, and states are counted down to −12 eV, or −17 for In 5s and In 5p. A shell may have gaps between its marks, so its centre is a mean and needn't be a level. Weight in a distant band can pull a mark far out, and the centre too.", "Densities of states are of both spins, and are converged to about 5%, except beside narrow peaks and in dips. Those at the Fermi level are averaged over about 0.1 eV, so beside a steep edge they take in its tail.", "The rest of the states lies in shells that aren't named, such as most elements' outer s, or in no orbital, as between the atoms. Most metals' empty p shells aren't projected on, so their neighbours' counts and shares take in part of that weight.", "The empty d shell of Ca is projected on for the shares, and not for the counts.", "The d shell of Ca is wide enough to take in part of the neighbours' states, so its weight at the Fermi level can be too high.", "These states are calculated without spin–orbit coupling, which would split In 5p."], "structure": {"cell": {"a": 4.733, "b": 10.721, "c": 13.761}, "sites": [["Ca", "2a", 0, 0, 0], ["Ca", "4i", 0, 0, 0.3001], ["Ag", "4h", 0, 0.1736, 0.5], ["In", "2d", 0.5, 0, 0.5], ["In", "8l", 0, 0.287, 0.1426], ["In", "8l", 0, 0.3676, 0.3516]], "relaxed_in": "r²SCAN", "starting_structure": "a calculated one from the Alexandria database"}, "values": {"filled_shells": {"Ag 4d": {"electrons_per_atom": 9.8, "centre_eV": -5.37, "lower_mark_eV": -6.0, "upper_mark_eV": -4.5}, "In 5s": {"electrons_per_atom": 1.2, "centre_eV": -6.04, "lower_mark_eV": -8.7, "upper_mark_eV": -2.1}, "In 5p": {"electrons_per_atom": 2.4, "centre_eV": -3.03, "lower_mark_eV": -7.1, "upper_mark_eV": -0.8}}, "states_at_the_fermi_level_per_eV_per_atom": 0.23, "mean_states_per_eV_per_atom_in_ranges_from_the_fermi_level": {"−1.5 to 0 eV": 0.37, "−0.3 to 0 eV": 0.22, "0 to 0.3 eV": 0.3, "0 to 1.5 eV": 0.39}, "shares_at_the_fermi_level_percent": {"In 5p": 53, "Ca 3d": 22, "In 5s": 14, "Ag 4d": 2, "the rest": 9}, "states_at_the_fermi_level_per_eV_per_atom_of_its_element": {"Ca 3d": 0.24, "Ag 4d": 0.037, "In 5s": 0.05, "In 5p": 0.19}}, "ground_state": {"method": "r²SCAN", "program": "our DFT code", "energy_above_hull_meV_per_atom": 18, "magnetic_order": "none"}, "notes_on_the_results": {"notes": ["Within 1.5 eV of the Fermi level the density of states, per eV and atom and averaged over about 0.1 eV, is highest (0.56) at +1.45 eV. Within 1.5 eV of the Fermi level it is lowest (0.21) at −0.05 eV."]}, "run_times": {"this_property": ["Our DFT code, r²SCAN single point with density of states, 2 runs (14 atoms, 8×8×8 k-mesh, 15×15×15 k-mesh for the density of states): 1.9 to 2.1 min each on 16 vCPUs (AMD EPYC).", "Of these, the runs added for the analysis of the shells (methods run: r²SCAN) used 34 vCPU-minutes.", "Of these, the runs added for the analysis of the Fermi level (methods run: r²SCAN) used 31 vCPU-minutes.", "A calculation may also rest on runs that weren't added for it."]}}